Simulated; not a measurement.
{"formula": "CaSnBi", "space_group": "Cmcm", "property": "relaxed structure and formation energy", "method": {"name": "r²SCAN+rVV10", "program": "dft"}, "notes": ["A learned potential took the relaxation's first steps, and DFT finished it. No distortion of lower symmetry was looked for, except any that an order of spins or orbitals brings, so the crystal may be unstable against one.", "The values with spin–orbit coupling rest on a further run, with no atom moved. All the others leave it out.", "The hull is built from a list of measured and predicted phases of these elements, in the same method. Most of those were relaxed by a learned potential and then loosely by DFT, which in a few left the potential's cell as it was.", "Without spin–orbit coupling, which lowers free atoms of Tl, Pb, Bi and Po, the cohesive energy is too high.", "The states at the Fermi level are averaged over about 0.1 eV.", "The formation energy is relative to fcc Ca, grey Sn and rhombohedral Bi.", "Our list of phases has no other structure of this formula, so none was compared."], "structure": {"cell": {"a": 4.578, "b": 16.971, "c": 4.435}, "sites": [["Ca", "4c", 0, 0.0974, 0.25], ["Sn", "4c", 0, 0.7434, 0.25], ["Bi", "4c", 0, 0.4297, 0.25]], "relaxed_in": "r²SCAN+rVV10", "before_relaxation": {"source": "a calculated one from the Alexandria database", "space_group": "Cmcm", "cell": {"a": 4.667, "b": 16.879, "c": 4.509}, "sites": [["Ca", "4c", 0, 0.0955, 0.25], ["Sn", "4c", 0, 0.7426, 0.25], ["Bi", "4c", 0, 0.4271, 0.25]]}}, "values": {"formation_energy_eV_per_atom": -0.553, "energy_above_hull_meV_per_atom": 72, "cohesive_energy_eV_per_atom": 3.3, "band_gap_eV": 0.0, "states_at_fermi_level_per_eV_per_atom": 0.5, "unenhanced_sommerfeld_coefficient_mJ_per_K2_per_mol_of_atoms": 1.17, "density_g_per_cm3": 7.09, "volume_Å3_per_atom": 28.72, "magnetic_order": "none", "formation_energy_with_spin_orbit_eV_per_atom": -0.552, "band_gap_with_spin_orbit_eV": 0.0, "states_at_fermi_level_with_spin_orbit_per_eV_per_atom": 0.54, "dimensions_of_bonding": 3, "is_polar": false, "nearest_neighbours_Å": {"Sn–Sn": 3.19, "Ca–Bi": 3.22}, "neighbours": {"Ca": "6 Bi (4 at 3.22 and 2 at 3.65 Å), 4 Sn (2 at 3.37 and 2 at 3.50 Å) and 2 Ca at 3.98 Å", "Sn": "4 Sn at 3.19 Å, 4 Ca (2 at 3.37 and 2 at 3.50 Å) and 2 Bi at 3.68 Å", "Bi": "6 Ca (4 at 3.22 and 2 at 3.65 Å), 2 Bi at 3.26 Å and 2 Sn at 3.68 Å"}, "lowest_mixture_of_other_formulas": [{"formula": "Ca11Bi10", "space_group": "I4/mmm", "share_of_atoms": 0.583, "formation_energy_eV_per_atom": -0.98, "structure_is_from": "the Materials Project"}, {"formula": "Sn", "share_of_atoms": 0.333}, {"formula": "CaBi2", "space_group": "Cmcm", "share_of_atoms": 0.083, "formation_energy_eV_per_atom": -0.641, "structure_is_from": "the Materials Project"}], "energy_above_that_mixture_meV_per_atom": 72}, "notes_on_the_results": {"notes": ["No lower state came from starting with parallel or opposed spins."], "on_the_method": {"known_error": "On compounds with a large volume per atom in our tests, it missed measured formation enthalpies by 0.06 eV per atom and volumes by 1.7% on average. Its competing phases and elements may have used any of our builds. Put on one zero, their energies agreed within 0.13 meV per atom in nine of ten, but about one magnetic run in fifty ended in another state."}}, "run_times": {"relaxation_and_ground_state": ["The learned potential PET-MAD, first guess at the structure, which DFT may not use (6 atoms): 14 s on 4 vCPUs (AMD EPYC).", "r²SCAN+rVV10 single point, 9 runs (6 atoms): from 8 s (224 k-points, light settings) to 20 s (224 k-points, spin-polarised, light settings) on 4 vCPUs (AMD EPYC), summing to 1.9 min.", "r²SCAN+rVV10 single point, 4 runs (12 atoms, spin-polarised, light settings): from 10 s (112 k-points) to 14 s (144 k-points) on 16 vCPUs (AMD EPYC), summing to 47 s.", "r²SCAN+rVV10 relaxation (6 atoms, 224 k-points, 6 steps): 11 s on 16 vCPUs (AMD EPYC).", "r²SCAN+rVV10 single point with band energies (6 atoms, 280 k-points, bands at 238 k-points): 8 s on 16 vCPUs (AMD EPYC).", "r²SCAN+rVV10 single point with density of states (6 atoms, 140 k-points, 1,120-point k-mesh for the density of states): 9 s on 16 vCPUs (AMD EPYC).", "r²SCAN+rVV10+SOC single point with density of states (6 atoms, 140 k-points, 1,120-point k-mesh for the density of states): 21 s on 16 vCPUs (AMD EPYC).", "Together these used 34 vCPU-minutes."]}}